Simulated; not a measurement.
{"film": "amorphous In–Ga oxide (In:Ga = 1:5)", "defect": "an oxygen vacancy", "method": "Plane-wave PAW DFT in VASP 6.6.1, with the potentials In_d, Ga_d_GW, Zn, O and H, at 450 eV, in a periodic amorphous cell of about 72 metal atoms, made self-consistent at the one k-point (¼, ¼, ¼). Each run begins with a rough one in PBEsol, which in a charged cell gives a BRMIX warning, as it starts from neutral atoms. Every run is a single point at a structure that r²SCAN relaxed in our DFT code, in a cell that a learned potential had quenched. A defect's structure is a minimum from a search about one site. It needn't be the lowest there, nor its charge the stable one. The cell has one defect for about 100 O, and a uniform background cancels any charge. Its O are matched to the perfect film's by the least movement, which also names any vacant site, and a distance from the defect is from the nearest of that site and its H. r²SCAN and LAK are meta-GGAs, and HSE06 is a screened hybrid. A shift is a core electron's binding energy, as XPS sees it, less its element's mean in the perfect cell. An initial-state shift has no hole, and is that of the depth of r²SCAN's 1s level, for the metals too. A shift with the hole comes from the cost in total energy of taking an electron from one atom's O 1s, In 3d, Ga 2p or Zn 2p shell and out of the cell, while the valence electrons relax, without spin, and the atoms and the other core electrons are held. That cost less the 1s level's depth is set against its mean over eight O, or two atoms of that metal, drawn at random from the perfect cell, and the difference is added to the initial-state shift. A defect's cell is aligned with the perfect one on the levels of the half of the atoms that lie furthest from the defect. The atoms described are any hydroxyl's O, the nearest metal to any H on metal and, where electrons are trapped, the nearby metal or pair of metals whose spheres gain most s electrons in r²SCAN. Beside an H, those must also match the metals that hold the electrons in our DFT code. If that leaves no O or no metal, the most changed one is added, which is that within 4 Å whose 1s level the defect moves most, up or down. In, Ga and Zn count as bonded to O within 2.65, 2.35 and 2.5 Å, and to H within 2.45, 2.2 and 2.25, and H to O within 1.3.", "film's_making": "The film is modelled by 8 cubic, periodic and stoichiometric cells of 180 atoms, with no surface and no hydrogen of their own. A learned potential cooled each from a melt, at 10 K/ps from 1,900 to 700 K, at no pressure. r²SCAN relaxed the cells to zero pressure, though a cube keeps a shear stress of about 1 GPa, and aged them: it put a vacancy (neutral, and +2) or a proton at each O, or a hydride beside each metal atom, relaxed, undid that and relaxed again, and kept any form that was over 0.04 eV lower with no O–O or metal–metal bond. A wider search can still find lower ones. A sputtered or ALD film isn't made so, and its structure may differ.", "known_errors": "An initial-state shift can have the wrong sign beside a defect: in our first 450 or so defects, r²SCAN's hole added 0.4 to 1.0 eV at a hydroxyl, and took 0.3 to 1.0 eV from a metal with trapped electrons, 0.2 ± 0.1 from a hydride's metal and 0.1 ± 0.2 from an O beside a vacancy. Beside a charged defect that was alone, with no free carriers, the shifts would be roughly 0.2 eV higher for each positive charge and lower for each negative one, which can be 100% of them, and that isn't added. The few drawn atoms leave the zero of the shifts with a hole unsure by about 0.04 eV, or 8% of a shift of 0.5 eV. In five defects' cells, a cutoff of 600 eV or four k-points moved r²SCAN's shifts by at most 0.01 eV, or 2% of their mean size. Between gases, such shifts were within about 5% of those of PySCF with all electrons, though each metal had only two or three gases. No larger cell was tried, and no second code has repeated a film.", "lab_check": "Against hydroxyls' measured O 1s shifts in eight crystalline hydroxides and oxyhydroxides, r²SCAN's were 14% (0.16 eV) off on average, mostly too small, which passes our bar of 25%. LAK's and HSE06's were 12% off. In amorphous InGaZnO₄, ZnGa₂O₄ and ZnAl₂O₄, seven separations of O 1s from a metal's line, less the same in that metal's own oxide, were 92% (0.23 eV) off in r²SCAN, which misses that bar, though the sources themselves scatter by 0.1 to 0.3 eV. The shifts of metal–metal bonds in GaSe and InSe had the right sign and were 33% too small, but are too few for a test. No shift at a vacancy or a hydride was checked.", "series": "XPS shifts: oxygen vacancies in amorphous In–Ga oxide (In:Ga = 1:5)", "cell": {"name": "cell 7, site 85", "atoms_with_no_defect": "In12 Ga60 O108", "side_Å": 12.94, "film's_density_g/cm³": 5.5}, "charge": "0", "metals_about_the_vacant_site_in_the_perfect_film": "InGa2", "atoms_within_4_Å_of_the_defect_or_described_below,_by_their_numbers_in_this_cell,_xyz_in_Å": "the vacant site: 0.00 0.00 0.00; In 2: 0.67 1.14 1.23; Ga 65: -1.74 0.41 0.38; O 140: 2.53 0.72 0.21; O 162: -1.61 1.66 -1.68; O 160: -1.62 -2.37 0.88; Ga 56: 2.50 0.60 -1.60; O 103: -2.88 -0.46 -0.90; O 141: -0.65 -2.66 -1.37; Ga 38: 0.06 -3.05 0.36; O 166: 0.79 3.03 0.24; O 127: -1.90 2.27 1.06; O 75: 1.87 -2.68 0.28; O 143: 1.37 1.60 -2.62; O 115: -0.38 0.49 3.31; O 152: -3.05 -0.20 1.74; Ga 13: -2.49 -2.33 -0.91; O 112: 2.65 -1.16 -2.16; Ga 49: -0.34 2.12 -2.98; O 157: 0.44 -2.94 2.52; Ga 28: -3.11 0.75 -2.31", "atoms": [{"line": "O 1s of atom 127", "is": "the most changed O within 4 Å", "neighbours_(and_how_many_O_each_metal_has)": "Ga at 1.84 Å (4 O), Ga at 1.98 Å (3 O), In at 2.22 Å (6 O)", "from_the_defect_Å": 3.14, "in_the_perfect_film": "Ga at 1.89 Å (4 O), Ga at 1.95 Å (5 O), In at 2.31 Å (6 O), In at 2.57 Å (6 O)", "moved_from_there_Å": 0.34, "initial-state_shift_in_r²SCAN_eV": -0.08, "of_which_the_change_from_the_perfect_film_eV": -0.57, "shift_with_the_hole_eV": {"r²SCAN": -0.35, "LAK": -0.34, "HSE06": -0.39}}, {"line": "Ga 2p of atom 65", "is": "a metal with a share of the trapped electrons", "neighbours": "O at 1.93, 1.98 and 1.98 Å; nearest metal In at 2.66 Å", "from_the_defect_Å": 1.83, "in_the_perfect_film": "O at 1.87, 1.88, 1.95, 1.99 and 2.12 Å; nearest metal Ga at 2.87 Å", "moved_from_there_Å": 0.29, "s_electrons_gained_in_r²SCAN": 0.13, "initial-state_shift_in_r²SCAN_eV": 0.55, "of_which_the_change_from_the_perfect_film_eV": -0.22, "shift_with_the_hole_eV": {"r²SCAN": -0.02, "LAK": -0.02, "HSE06": -0.04}}, {"line": "In 3d of atom 2", "is": "a metal with a share of the trapped electrons", "neighbours": "O at 2.14, 2.16, 2.29 and 2.41 Å; nearest metal Ga at 2.66 Å", "from_the_defect_Å": 1.81, "in_the_perfect_film": "O at 2.12, 2.12, 2.14, 2.16, 2.18 and 2.57 Å; nearest metal Ga at 2.98 Å", "moved_from_there_Å": 0.35, "s_electrons_gained_in_r²SCAN": 0.12, "initial-state_shift_in_r²SCAN_eV": 0.34, "of_which_the_change_from_the_perfect_film_eV": 0.19, "shift_with_the_hole_eV": {"r²SCAN": -0.16, "LAK": -0.16, "HSE06": -0.2}}], "other_atoms_within_4_Å": {"columns": "the atom (and its neighbours), its distance from the defect in Å, its initial-state shift in r²SCAN, and the change in that from the perfect film, in eV", "rows": ["O 140 (InGa2) 2.64 0.26 0.27", "O 162 (InGa2, was InGa3) 2.86 0.37 -0.44", "O 160 (Ga3) 3.00 0.03 0.03", "Ga 56 (4 O) 3.02 0.39 -0.12", "O 103 (Ga3) 3.06 0.43 -0.09", "O 141 (Ga3) 3.06 0.15 -0.04", "Ga 38 (5 O) 3.07 0.03 -0.06", "O 166 (In2Ga) 3.14 -0.30 -0.03", "O 75 (Ga3) 3.28 0.01 -0.05", "O 143 (Ga3) 3.36 0.00 -0.46", "O 115 (In3Ga) 3.36 0.46 -0.48", "O 152 (Ga3) 3.52 0.45 -0.18", "Ga 13 (5 O) 3.53 -0.13 -0.03", "O 112 (Ga3) 3.61 0.25 -0.05", "Ga 49 (4 O) 3.67 -0.09 -0.45", "O 157 (InGa3) 3.89 -0.22 -0.04", "Ga 28 (4 O) 3.95 0.29 -0.19"]}, "initial-state_shifts_in_r²SCAN_of_the_cell's_107_O": {"mean_change_from_the_perfect_film_of_the_13_within_4_Å_eV": -0.16, "greatest_eV": {"here": 0.96, "at_the_same_sites_in_the_perfect_film": 1.1}, "number_over_+0.8_eV": {"here": 1, "at_the_same_sites_in_the_perfect_film": 4}}, "mean_seconds_for_one_hole_on_16_vCPUs,_with_the_last_two_starting_from_r²SCAN's_orbitals": {"the start in PBEsol": 231, "r²SCAN": 362, "LAK": 455, "HSE06": 2419}, "run_times": ["r²SCAN ground state, with core levels and field gradients, in VASP, 2 runs (179 to 180 atoms): 564 to 568 s each on 16 vCPUs (Intel Xeon).", "single points with a core hole in r²SCAN, then LAK, then HSE06, in VASP, 3 runs (179 atoms): 2,606 to 4,039 s each on 16 vCPUs (AMD EPYC, Intel Xeon).", "LAK ground state, with core levels and field gradients, in VASP (179 atoms): 975 s on 16 vCPUs (AMD EPYC).", "HSE06 ground state, with core levels and field gradients, in VASP (179 atoms): 3,757 s on 16 vCPUs (AMD EPYC)."]}